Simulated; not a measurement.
{"formula": "Cs2ZnSiSe4", "space_group": "Fddd", "property": "relaxed structure and formation energy", "method": {"name": "r²SCAN+rVV10", "program": "dft"}, "notes": ["A learned potential took the relaxation's first steps, and DFT finished it. No distortion of lower symmetry was looked for, except any that an order of spins or orbitals brings, so the crystal may be unstable against one.", "The hull is built from a list of measured and predicted phases of these elements, in the same method. Most of those were relaxed by a learned potential and then loosely by DFT, which in a few left the potential's cell as it was.", "The formation energy is relative to bcc Cs, hcp Zn, diamond Si and trigonal Se.", "Our list of phases has no other structure of this formula, so none was compared.", "The gap in r²SCAN+rVV10 is typically 20 to 30% too narrow, by our tests."], "values": {"formation_energy_eV_per_atom": -1.097, "energy_above_hull_meV_per_atom": 2, "cohesive_energy_eV_per_atom": 3.45, "band_gap_eV": 2.89, "gap_is_direct": false, "least_direct_gap_eV": 2.92, "density_g_per_cm3": 4.29, "volume_Å3_per_atom": 32.68, "magnetic_order": "none", "dimensions_of_bonding": 3, "is_polar": false, "nearest_neighbours_Å": {"Si–Se": 2.28, "Zn–Se": 2.45, "Cs–Se": 3.65}, "neighbours": {"Cs": "8 Se at 3.65 to 3.86 Å", "Zn": "4 Se at 2.45 Å [ZnSe₄ tetrahedron, angles 96 to 118°]", "Si": "4 Se at 2.28 Å [SiSe₄ tetrahedron, angles 105 to 112°]", "Se": "1 Si at 2.28 Å, 1 Zn at 2.45 Å (Si–Se–Zn 80°) and 4 Cs at 3.65 to 3.86 Å"}, "shortest_distances_of_other_pairs_Å": {"Zn–Si": 3.03}, "lowest_mixture_of_other_formulas": [{"formula": "Cs2SiSe3", "space_group": "C2/m", "share_of_atoms": 0.75, "formation_energy_eV_per_atom": -1.188, "structure_is_by_analogy": true}, {"formula": "ZnSe", "space_group": "F-43m", "share_of_atoms": 0.25, "formation_energy_eV_per_atom": -0.828, "structure_is_from": "the Materials Project"}], "energy_above_that_mixture_meV_per_atom": 2}, "structure": {"origin_choice": 2, "cell": {"a": 6.067, "b": 13.681, "c": 25.202}, "sites": [["Cs", "16g", 0.125, 0.125, 0.303], ["Zn", "8a", 0.125, 0.125, 0.125], ["Si", "8b", 0.125, 0.125, 0.625], ["Se", "32h", 0.1031, 0.282, 0.8235]], "relaxed_in": "r²SCAN+rVV10", "before_relaxation": {"source": "a calculated one from the Alexandria database", "space_group": "Fddd", "origin_choice": 2, "cell": {"a": 6.151, "b": 14.451, "c": 25.844}, "sites": [["Cs", "16g", 0.125, 0.125, 0.3043], ["Zn", "8a", 0.125, 0.125, 0.125], ["Si", "8b", 0.125, 0.125, 0.625], ["Se", "32h", 0.1015, 0.2847, 0.8248]]}}, "notes_on_the_results": {"notes": ["Through its 4 Se, Zn shares edges with 2 Si. Through its 4 Se, Si shares edges with 2 Zn. That count leaves out Cs.", "The relaxed crystal is itself among the listed phases, one from Alexandria.", "No moments survive from a start with parallel spins.", "The band gap is indirect, from a point near k = (0.56, 0, 0) to Γ. The least direct gap lies at Γ. Here k is in the reciprocal axes of the conventional cell."], "on_the_method": {"known_error": "On compounds with a large volume per atom in our tests, it missed measured formation enthalpies by 0.06 eV per atom and volumes by 1.7% on average. Its competing phases and elements may have used any of our builds. Put on one zero, their energies agreed within 0.13 meV per atom in nine of ten, but about one magnetic run in fifty ended in another state."}}, "run_times": {"relaxation_and_ground_state": ["The learned potential PET-MAD, first guess at the structure, which DFT may not use (16 atoms): 9 s on 4 vCPUs (AMD EPYC).", "r²SCAN+rVV10 single point (16 atoms, 20 k-points, spin-polarised): 34 s on 4 vCPUs (Intel Xeon).", "r²SCAN+rVV10 single point (16 atoms, 80 k-points): 13 s on 16 vCPUs (Intel Xeon).", "r²SCAN+rVV10 relaxation (16 atoms, 20 k-points, 6 steps): 18 s on 16 vCPUs (Intel Xeon).", "r²SCAN+rVV10 single point with band energies (16 atoms, 20 k-points, bands at 45 k-points): 18 s on 16 vCPUs (Intel Xeon).", "r²SCAN+rVV10 single point with band energies (16 atoms, 20 k-points, bands at 11 k-points): 24 s on 4 vCPUs (Intel Xeon).", "Together these used 18 vCPU-minutes."]}}